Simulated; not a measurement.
{"formula": "RbKIn2Pb2", "space_group": "P4mm", "property": "Bader charges", "method": {"name": "r²SCAN, with Bader's analysis of the density", "program": "our DFT code", "known_error": "In our tests on over 100 crystals, our DFT code's and VASP's mean charges of an element differed by 0.01 e in the median, and by about 0.3 e at most, in perchlorates, where our DFT code's match a calculation with all the electrons."}, "notes": ["A Bader charge is not an oxidation state: in a salt it's usually smaller, and in an alloy it also counts how the atoms share the space.", "Our own script averages the atoms' charges, and gives any maximum of the density on a bond between two like atoms of a non-metal or metalloid to those atoms.", "Electrons between the atoms, as in an electride, count as an atom's unless the density has a maximum there.", "The values leave out spin–orbit coupling."], "structure": {"cell": {"a": 4.975, "c": 8.831}, "sites": [["Rb", "1a", 0, 0, 0], ["K", "1b", 0.5, 0.5, 0.3332], ["In", "2c", 0.5, 0, 0.6575], ["Pb", "1a", 0, 0, 0.4443], ["Pb", "1b", 0.5, 0.5, 0.8694]], "relaxed_in": "r²SCAN", "starting_structure": "a calculated one from the Open Quantum Materials Database"}, "values": {"mean_charges_e": {"Rb": 0.7, "K": 0.74, "In": -0.02, "Pb": -0.7}, "mean_basin_volumes_Å3": {"Rb": 32.7, "K": 25.8, "In": 30.1, "Pb": 49.9}}, "ground_state": {"method": "r²SCAN", "program": "our DFT code", "energy_above_hull_meV_per_atom": 2, "magnetic_order": "none"}, "notes_on_the_results": {"notes": ["The remaining notes are on the crystal's structure and ground state.", "Spin–orbit coupling takes the ground state's density of states at the Fermi level from 0.21 to 0.07 per eV per atom."]}, "run_times": {"this_property": ["Our DFT code, r²SCAN single point with Bader charges (6 atoms, 392 k-points): 19 s on 4 vCPUs (Intel Xeon)."]}}